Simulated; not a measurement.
{"formula": "K6CoS4", "space_group": "P6_3mc", "property": "effective masses", "method": {"name": "r²SCAN+rVV10 without spin–orbit coupling or phonons, as the bare bands' conductivity masses, averaged over each edge's carriers at 300 K", "program": "The DFT code and BoltzTraP2 26.3.1", "known_error": "We have no test on magnets or on bands as narrow as its holes', whose masses depend strongly on the functional, and whose real carriers often hop as small polarons."}, "notes": ["A carrier's mass is the harmonic mean over directions.", "The distance to the next band is the least at one k-point, among the states within 0.1 eV of the edge.", "The moments are held in their order, which a real crystal may have lost at 300 K. Another order, even of nearly the same energy, can halve or double a heavy mass.", "Values are capped at 50 mₑ. A heavier mass is only rough, and the interpolation's noise can make it far too light.", "The remaining notes are on the crystal's structure and ground state.", "Without a U, the gap in r²SCAN+rVV10 of a compound with moments on an open d shell can be several times too narrow.", "r²SCAN+rVV10 can choose the wrong magnetic order, or give one to a crystal that really has none."], "caution": "Some of these results are doubtful; see the notes after them.", "structure": {"cell": {"a": 9.71, "c": 7.552}, "sites": [["K", "6c", 0.1467, 0.8533, 0], ["K", "6c", 0.472, 0.528, 0.3195], ["Co", "2b", "1/3", "2/3", 0.7046], ["S", "2b", "1/3", "2/3", 0.0177], ["S", "6c", 0.1992, 0.8008, 0.6071]], "relaxed_in": "r²SCAN+rVV10", "starting_structure": "a calculated one from the Materials Project"}, "values": {"electron_mass_mₑ": 2.1, "electron_masses_by_direction_mₑ": {"in the ab plane": 2.9, "along c": 1.3}, "electron_density_of_states_mass_mₑ": 1.5, "effective_density_of_conduction_states_at_300_K_per_cm3": 4.7e+19, "conduction_bottom_at": "Γ", "distance_to_the_next_conduction_band_of_its_spin_eV": 0.26, "hole_mass_mₑ": 22, "hole_masses_by_direction_mₑ": {"in the ab plane": "over 50", "along c": 8.4}, "hole_density_of_states_mass_mₑ": 16, "effective_density_of_valence_states_at_300_K_per_cm3": 1.5e+21, "valence_top_at": "M", "distance_to_the_next_valence_band_of_its_spin_eV": 0.0}, "ground_state": {"method": "r²SCAN+rVV10", "program": "dft", "energy_above_hull_meV_per_atom": 0, "magnetic_order": "antiferromagnetic"}, "notes_on_the_results": {"notes": ["Holes, whose edge lies at M: 110 mₑ in the ab plane and 8.45 along c, with a harmonic mean of 21.9. Their density-of-states mass, with all bands and valleys, is 15.5 mₑ. At the edge's own wavevector, the next band of its spin lies 0.04 eV lower. Among the states within 0.1 eV of the edge, that vertical distance falls to zero.", "HSE06 puts the valence top at K, so the holes' masses may differ from these.", "The gap of these bands, 1.56 eV, is well under HSE06's, 2.90, but HSE06 can overstate the gaps of such compounds, so either may be the nearer."]}, "run_times": {"this_property": ["r²SCAN+rVV10 single point with band energies, 5 runs (22 atoms, 80 k-points, spin-polarised): from 35 s (bands at 14 k-points) to 3.0 min (bands at 320 k-points) on 16 vCPUs (AMD EPYC), summing to 9.1 min.", "BoltzTraP2, band interpolation and Boltzmann transport (22 atoms, 14 bands, 85 irreducible k-points): 6 s on 4 vCPUs (AMD EPYC).", "Together these used 2.4 vCPU-hours."]}}